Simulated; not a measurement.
{"formula": "Sr3CoON2", "space_group": "P4/mmm", "property": "band gap", "method": {"name": "HSE06, without phonons or spin–orbit coupling", "program": "dft", "known_error": "In our tests on 44 magnetic insulators of 3d metals, HSE06 missed the measured gap, mostly an edge of absorption, by 0.7 eV on average, and was usually too wide."}, "notes": ["Whether the gap is direct is judged in the zone of the magnetic cell, which is twice as large as the crystal's primitive cell and folds its bands.", "HSE06 can hold up moments and open a false gap in a compound that is really a metal, as many with one d electron or a mixed valence are.", "The remaining notes are on the crystal's structure and ground state.", "r²SCAN can choose the wrong magnetic order, or give one to a crystal that really has none."], "values": {"band_gap_eV": 2.17, "gap_type": "indirect", "least_direct_gap_eV": 2.38}, "structure": {"cell": {"a": 3.778, "c": 8.893}, "sites": [["Sr", "1a", 0, 0, 0], ["Sr", "2h", 0.5, 0.5, 0.2824], ["Co", "1b", 0, 0, 0.5], ["O", "1c", 0.5, 0.5, 0], ["N", "2g", 0, 0, 0.3006]], "relaxed_in": "r²SCAN", "starting_structure": "a calculated one, made by putting other elements into a structure from the Materials Project or the Crystallography Open Database and relaxing it with the learned potential PET-OMat"}, "ground_state": {"method": "r²SCAN", "program": "dft", "energy_above_hull_meV_per_atom": 8, "band_gap_eV": 0.56, "magnetic_order": "antiferromagnetic"}, "run_times": {"this_property": ["HSE06 single point with band energies (14 atoms, 32 k-points, bands at 2 k-points, spin-polarised): 3.1 min on 16 vCPUs (AMD EPYC)."]}}